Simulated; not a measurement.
{"formula": "Th2Pd2In", "space_group": "P4/mbm", "property": "phonon spectrum", "method": {"name": "harmonic phonons by finite displacements in r²SCAN", "program": "The DFT code for the forces and phonopy 4.13 for the interpolation, with our own scripts for the force constants and sums", "known_error": "In our tests on crystals that r²SCAN makes metals without moments, the entropy at 298 K was typically 2% from the measured one and at worst 13% too low (13 crystals), the highest optical frequency at Γ, without any longitudinal shift, typically 4% and at worst 14% (14), and the zone's boundary wasn't tested."}, "notes": ["The force constants are from frozen waves at 7 distinct wavevectors, on a superlattice that is at least 15 Å across.", "The electrons are smeared by 0.15 eV, which weakens any anomaly that comes from the Fermi surface.", "The sums over the modes are given whether or not the crystal survives to each temperature, and leave out anharmonicity, thermal expansion and the electrons' part.", "The k-points can move a metal's low modes far: in our tests a denser mesh raised one by half in one metal, and made a large imaginary one real in another.", "An instability that the Fermi surface causes between the calculated wavevectors could be missed, as could a weak one to a uniform strain.", "The Debye temperature is that of a Debye spectrum with the same mean frequency, and can lie far from the usual one, which rests on the sound waves.", "The dispersion's lines are in the reciprocal axes of the conventional cell, and run from Γ up to the wave that doubles the primitive cell. A point with * is interpolated, which is least sure for the lowest branches, and can make a real mode imaginary.", "The vibrations are calculated without spin–orbit coupling, which can shift them with such heavy atoms."], "values": {"has_imaginary_modes": false, "highest_frequency_cm-1": 157, "optical_frequencies_at_gamma_cm-1": [63, 63, 63, 65, 67, 67, 70, 70, 80, 80, 82, 93, 97, 97, 99, 102, 102, 106, 106, 114, 114, 118, 118, 119, 120, 150, 157], "frequencies_at_zone_boundary_cm-1": {"Z": [37, 45, 60, 60, 66, 69, 70, 70, 73, 73, 79, 82, 82, 90, 94, 97, 97, 98, 106, 106, 112, 113, 113, 114, 117, 126, 131, 131, 145, 150], "X": [38, 38, 39, 39, 60, 60, 67, 67, 70, 70, 78, 78, 82, 82, 84, 84, 102, 102, 103, 103, 109, 109, 114, 114, 114, 114, 121, 121, 154, 154], "A": [40, 40, 58, 58, 62, 62, 76, 76, 80, 80, 81, 81, 84, 84, 85, 85, 95, 95, 108, 108, 113, 113, 117, 117, 124, 124, 124, 124, 147, 147], "M": [45, 45, 47, 47, 52, 52, 52, 52, 79, 79, 82, 82, 83, 83, 94, 94, 106, 106, 107, 107, 108, 108, 111, 111, 111, 111, 119, 119, 153, 153], "R": [47, 47, 50, 50, 69, 69, 70, 70, 78, 78, 83, 83, 83, 83, 92, 92, 98, 98, 98, 98, 114, 114, 116, 116, 123, 123, 125, 125, 148, 148]}, "dispersion_cm-1": {"(ζ, 0, 0)": {"ζ = 0": [0, 0, 0, 63, 63, 63, 65, 67, 67, 70, 70, 80, 80, 82, 93, 97, 97, 99, 102, 102, 106, 106, 114, 114, 118, 118, 119, 120, 150, 157], "ζ = 1/4*": [20, 20, 37, 54, 56, 63, 64, 64, 68, 72, 77, 80, 81, 82, 87, 95, 99, 100, 103, 105, 106, 109, 111, 114, 116, 118, 118, 123, 151, 156], "ζ = 1/2": [38, 38, 39, 39, 60, 60, 67, 67, 70, 70, 78, 78, 82, 82, 84, 84, 102, 102, 103, 103, 109, 109, 114, 114, 114, 114, 121, 121, 154, 154]}, "(ζ, ζ, 0)": {"ζ = 0": [0, 0, 0, 63, 63, 63, 65, 67, 67, 70, 70, 80, 80, 82, 93, 97, 97, 99, 102, 102, 106, 106, 114, 114, 118, 118, 119, 120, 150, 157], "ζ = 1/4*": [24, 27, 54, 55, 56, 56, 57, 59, 67, 73, 81, 81, 82, 82, 84, 95, 101, 103, 103, 107, 107, 108, 109, 113, 116, 117, 119, 121, 152, 155], "ζ = 1/2": [45, 45, 47, 47, 52, 52, 52, 52, 79, 79, 82, 82, 83, 83, 94, 94, 106, 106, 107, 107, 108, 108, 111, 111, 111, 111, 119, 119, 153, 153]}, "(0, 0, ζ)": {"ζ = 0": [0, 0, 0, 63, 63, 63, 65, 67, 67, 70, 70, 80, 80, 82, 93, 97, 97, 99, 102, 102, 106, 106, 114, 114, 118, 118, 119, 120, 150, 157], "ζ = 1/4*": [40, 40, 57, 64, 66, 66, 68, 71, 71, 74, 76, 78, 86, 90, 91, 91, 92, 98, 98, 101, 107, 107, 116, 116, 121, 121, 122, 124, 149, 153], "ζ = 1/2": [37, 45, 60, 60, 66, 69, 70, 70, 73, 73, 79, 82, 82, 90, 94, 97, 97, 98, 106, 106, 112, 113, 113, 114, 117, 126, 131, 131, 145, 150]}}, "density_of_states": {"bin_width_cm-1": 10, "percent_of_modes": [0, 0, 1, 2, 6, 7, 10, 11, 13, 10, 11, 16, 7, 0, 3, 4]}, "mean_frequency_cm-1": 91, "mean_frequency_by_element_cm-1": {"Th": 82, "Pd": 100, "In": 93}, "debye_temperature_of_the_mean_frequency_K": 175, "widest_gap_cm-1": 14, "branch_groups": [{"branches": 28, "range_cm-1": [0, 131], "kinetic_energy_percent": {"Th": 42, "Pd": 36, "In": 21}}, {"branches": 2, "range_cm-1": [145, 157], "kinetic_energy_percent": {"Pd": 92}}], "zero_point_energy_meV_per_atom": 17.0, "vibrational_free_energy_meV_per_atom": {"50 K": 16, "100 K": 8, "200 K": -24, "298 K": -67, "600 K": -244, "1000 K": -539}, "vibrational_entropy_J_per_K_mol_atoms": {"50 K": 8.6, "100 K": 21.4, "200 K": 37.3, "298 K": 47.0, "600 K": 64.3, "1000 K": 77.0}, "isochoric_heat_capacity_J_per_K_mol_atoms": {"50 K": 14.6, "100 K": 21.4, "200 K": 24.0, "298 K": 24.5, "600 K": 24.8, "1000 K": 24.9}, "isochoric_specific_heat_at_298_K_J_per_g_K": 0.155, "mean_on_site_force_constant_N_per_m": {"Th": 102, "Pd": 68, "In": 63}, "rms_displacement_along_one_axis_at_298_K_Å": {"Th": 0.086, "Pd": 0.1, "In": 0.103}, "rms_displacement_along_one_axis_at_0_K_Å": {"Th": 0.032, "Pd": 0.042, "In": 0.042}, "rms_displacement_by_axis_at_298_K_Å": {"Th": {"c": 0.08, "perpendicular to c": 0.089}, "Pd": {"c": 0.103, "perpendicular to c": 0.099}, "In": {"c": 0.122, "perpendicular to c": 0.093}}}, "structure": {"cell": {"a": 7.891, "c": 3.861}, "sites": [["Th", "4g", 0.1759, 0.6759, 0], ["Pd", "4h", 0.3719, 0.8719, 0.5], ["In", "2b", 0, 0, 0.5]], "relaxed_in": "r²SCAN", "starting_structure": "a calculated one from the Open Quantum Materials Database"}, "ground_state": {"method": "r²SCAN", "program": "dft", "energy_above_hull_meV_per_atom": 0, "magnetic_order": "none"}, "notes_on_the_results": {"notes": ["The zone's boundary is listed only where a wave doubles the cell. The softest mode there has 56% of its kinetic energy on In and 44% on Th. In moves furthest."]}, "run_times": {"this_property": ["r²SCAN single point (10 atoms, 512 k-points): 70 s on 4 vCPUs (Intel Xeon).", "r²SCAN single point, 33 runs: from 44 s (10 atoms, 512 k-points) to 7.8 min (40 atoms, 128 k-points) on 16 vCPUs, summing to 2.0 h.", "phonopy, phonon spectrum and thermal properties from given force constants (10 atoms): 1 s on 4 vCPUs (Intel Xeon).", "phonopy, phonon density of states from given force constants (10 atoms): 2 s on 4 vCPUs (Intel Xeon).", "phonopy, phonon dispersion from given force constants (10 atoms): 2 s on 4 vCPUs (Intel Xeon).", "Together these used 33 vCPU-hours."]}}